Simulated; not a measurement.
{"formula": "CsUS3", "space_group": "P6_3/mmc", "property": "orbital make-up of the electronic states", "method": {"name": "r²SCAN+rVV10, with Löwdin's projections of the states", "program": "our DFT code", "known_error": "In our tests on 61 crystals, our DFT code and VASP agreed within 0.05 eV on a centre and 1 point on a share nine times in ten, but another choice of orbitals often changes a share by 10 to 60% of itself, and typically moves a centre by 0.1 eV, or by 0.3 for an early metal's d and 0.7 for a metal's p."}, "notes": ["Our DFT code projects the states on free atoms' orbitals, made orthogonal by Löwdin's method, and our own script averages over energy, so counts and shares are approximate.", "A shell's centre is the mean energy of the middle 80% of its filled states, over all its element's atoms, and its marks are the means around their 10% and 90% points. Its count includes its share of the bonds, so a formally empty shell has one too.", "Energies are from the valence-band top, and states are counted down to −12 eV, or −17 for Cs 5p, U 6d and S 3p. A shell may have gaps between its marks, so its centre is a mean and needn't be a level. Weight in a distant band can pull a mark far out, and the centre too.", "In reality the 5f states of U are much changed by spin–orbit coupling and by correlation, which are left out, so their figures are only a rough guide.", "The shares of the highest filled and the lowest empty state are means over any states that are degenerate with them. Those within 0.3 eV can differ, since a flatter band nearby can outweigh that state.", "The rest of the states lies in shells that aren't named, such as most elements' outer s, or in no orbital, as between the atoms. Most metals' empty p shells aren't projected on, so their neighbours' counts and shares take in part of that weight.", "The empty d shell of Cs isn't projected on, so the other atoms' shares take in part of that weight.", "The d shell of U is wide enough to take in part of the neighbours' states, so its weight in the filled states can be too high.", "These states are calculated without spin–orbit coupling, which would split Cs 5p.", "The remaining notes are on the crystal's structure and ground state.", "A partly filled 5f shell has several states in r²SCAN, and a calculation can end in one that is up to 0.1 eV per atom above the lowest, with another gap and another ranking of the magnetic orders.", "The ground state's moments on uranium are the spins alone, without the orbital moments that spin–orbit coupling brings. The real moments on uranium, and their order, may be quite different, or they may vanish.", "r²SCAN puts the filled 5f levels of uranium too high and the empty ones too low, so the real gap may be much wider than r²SCAN's.", "With spin–orbit coupling a gap in r²SCAN+rVV10 is usually too narrow, so it needn't be nearer the real one than the gap without.", "r²SCAN+rVV10 can choose the wrong magnetic order, or give one to a crystal that really has none."], "structure": {"cell": {"a": 7.365, "c": 6.784}, "sites": [["Cs", "2c", "1/3", "2/3", 0.25], ["U", "2a", 0, 0, 0], ["S", "6h", 0.8424, 0.6848, 0.25]], "relaxed_in": "r²SCAN+rVV10", "starting_structure": "a calculated one from the Alexandria database"}, "values": {"filled_shells": {"Cs 5p": {"electrons_per_atom": 6.0, "centre_eV": -7.63, "lower_mark_eV": -7.7, "upper_mark_eV": -7.6}, "U 6d": {"electrons_per_atom": 2.6, "centre_eV": null, "lower_mark_eV": null, "upper_mark_eV": -1.8}, "U 5f": {"electrons_per_atom": 2.8, "centre_eV": -0.99, "lower_mark_eV": -2.2, "upper_mark_eV": 0.0}, "S 3p": {"electrons_per_atom": 4.5, "centre_eV": -1.91, "lower_mark_eV": -3.1, "upper_mark_eV": -0.9}}, "shares_within_0.3_eV_of_the_valence_band_top_percent": {"U 5f": 86, "S 3p": 12, "U 6d": 1, "the rest": 1}, "shares_within_0.3_eV_of_the_conduction_band_bottom_percent": {"U 5f": 87, "U 6d": 5, "S 3p": 4, "the rest": 3}, "shares_of_the_highest_filled_state_percent": {"U 5f": 96, "S 3p": 3, "the rest": 1}, "shares_of_the_lowest_empty_state_percent": {"U 5f": 87, "U 6d": 6, "S 3p": 4, "the rest": 3}}, "ground_state": {"method": "r²SCAN+rVV10", "program": "our DFT code", "energy_above_hull_meV_per_atom": 23, "magnetic_order": "antiferromagnetic"}, "notes_on_the_results": {"notes": ["Part of U 6d lies far down, among the s bands, which pull its lower mark down to −11.9 eV, and can pull its centre too, which comes out at −4.32 eV, so neither is given as a value.", "The highest energy at which Cs 5p holds most of the states is −7.54 eV, and the next band begins 3.60 eV above that."]}, "run_times": {"this_property": ["Our DFT code, r²SCAN+rVV10 single point with density of states (20 atoms, 5×5×5 k-mesh, 9×9×9 k-mesh for the density of states, spin-polarised): 8.2 min on 16 vCPUs (Intel Xeon)."]}}